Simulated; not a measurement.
{"material": "amorphous Sb₃₆Ge₂₁Se₄₃", "family": "selector and phase-change alloys", "design": {"base": "Se", "second": "Ge", "second_percent": 21, "third": "Sb", "third_percent": 36, "fourth": null, "fourth_percent": 0}, "nominal_atomic_percent": {"Ge": 21.0, "Sb": 36.0, "Se": 43.0}, "method": "One cell of this glass, which learned potentials quenched from the melt and DFT then relaxed. One cell's values scatter about the glass's. The melts were cooled under a load, which was chosen to bring six trial glasses near their measured densities. So fast a quench leaves more disorder than a real glass has, and the composition may really crystallise or unmix. VASP then calculated the cells in r²SCAN+rVV10 at one k-point, without spin. A cell counts as relaxed if no force is over 0.15 eV/Å. A learned potential proposes how the ions follow a strain or a field, and directions in which it slides are pinned. That can leave one cell's modulus a fifth too high. The moduli are Voigt's averages, an upper bound. Neighbours are counted within 0.4 Å of the sum of their covalent radii but not across four-membered rings, and their means are over the atoms. The mean bond length averages each kind of bond's median. The formation energy is from the elements' crystals and molecules, whose runs had their own cutoff and k-meshes, with no correction. The electrons' responses are plain r²SCAN's. The spectrum is of independent electrons on a finer mesh, with the empty bands raised by HSE06's shift. Tauc's line is fitted where α is 100,000 to 400,000 per cm. The index is at 1550 nm, from that spectrum alone. The index leaves out the defects' absorption, below the Tauc gap or under 0.25 eV in r²SCAN. A nearly gapless cell's index can be a fifth from the others'.", "check_against_measurements": {"summary": "Against measurements on chalcogenide films and glasses, this method's mean error, and its root-mean-square error in a change, were: density 3% low and 4% (32 cases, and 1 with no value); Young's modulus 14% low and 20% (32 cases); index 7% high and 11% (18 cases); dielectric constant κ 4% high and 24% (8 cases, and 2 with no value); Tauc gap 22% low and 29% (27 cases). Over amorphous materials of all sorts, they were 1% high and 2% for 50 bond lengths, and 1% high and 13% for 53 coordination numbers. Between like materials the Tauc gap did no better than predicting no change. There were too few cases to judge dielectric constant κ. No formation energy or thermal conductivity was compared.", "properties": {"density": {"bar": "met", "least_change_taken_as_resolved": "10%"}, "Young's modulus": {"bar": "missed, with an error in a change of 20%, against a bar of 13% and 44% for predicting no change", "least_change_taken_as_resolved": "22%"}, "refractive index": {"bar": "missed, with an error in a change of 11%, against a bar of 3.5% and 22% for predicting no change", "least_change_taken_as_resolved": "13%"}, "mean bond length": {"bar": "missed, with an error in a change of 2.7% among films, against a bar of 2% and 22% for predicting no change", "least_change_taken_as_resolved": "4%"}, "mean coordination number": {"bar": "missed, with an error in a change of 13% (15% among films), against a bar of 10% and 69% for predicting no change", "least_change_taken_as_resolved": "17%"}}, "failed": {"Tauc gap, between like materials": "an error in a change of 29%, against a bar of 9% and 24% for predicting no change"}}, "atoms_in_the_cell": {"Ge": 21, "Sb": 36, "Se": 43}, "density_g_per_cm3": 5.144, "youngs_modulus_gpa": 25.598, "mean_coordination": 2.88, "mean_bond_length_angstrom": 2.617, "formation_energy_ev_per_atom": -0.078, "bulk_modulus_gpa": 20.201, "shear_modulus_gpa": 9.931, "failures": [], "structure_from_the_learned_potential": {"cubic_cell_side_angstrom": 14.38, "positions_angstrom": {"Ge": [[9.643, 13.297, 2.295], [4.413, 6.082, 7.233], [11.083, 4.054, 0.958], [7.696, 2.213, 9.119], [0.828, 4.89, 7.471], [13.089, 14.225, 10.939], [6.099, 5.25, 0.081], [3.314, 2.502, 4.51], [7.978, 2.196, 0.396], [0.977, 9.885, 7.644], [12.315, 0.956, 4.08], [0.686, 7.702, 3.239], [11.629, 10.582, 8.877], [11.904, 10.146, 0.096], [3.912, 4.342, 13.851], [6.148, 11.257, 10.483], [3.123, 9.909, 2.662], [10.665, 3.867, 11.386], [11.788, 4.577, 4.517], [13.926, 5.28, 9.573], [9.486, 6.813, 3.114]], "Sb": [[3.698, 4.979, 3.365], [5.056, 10.409, 4.426], [6.224, 12.199, 2.457], [11.492, 0.724, 8.974], [1.744, 13.588, 3.663], [11.228, 12.318, 5.631], [7.925, 5.144, 7.426], [3.461, 6.253, 12.001], [2.813, 12.176, 1.356], [13.425, 11.568, 10.764], [1.753, 1.058, 13.167], [2.775, 12.761, 12.741], [4.011, 13.96, 7.274], [13.011, 7.777, 9.65], [0.507, 11.56, 14.153], [14.071, 6.084, 13.725], [9.706, 6.432, 11.711], [9.469, 1.432, 10.976], [0.964, 4.583, 11.676], [4.116, 9.352, 8.594], [6.743, 14.186, 8.382], [11.647, 14.352, 13.23], [8.344, 11.269, 13.974], [6.535, 5.024, 2.681], [0.466, 2.311, 6.752], [5.217, 0.322, 0.374], [2.515, 13.422, 9.752], [2.885, 7.495, 1.619], [9.236, 9.162, 8.598], [0.886, 1.373, 10.429], [1.743, 8.115, 13.439], [2.756, 11.728, 5.637], [0.757, 7.168, 5.957], [12.205, 7.791, 12.385], [11.277, 8.523, 4.299], [13.488, 13.788, 1.065]], "Se": [[11.201, 11.816, 12.614], [5.735, 7.313, 8.786], [6.223, 2.089, 1.988], [8.498, 11.419, 3.4], [3.379, 2.095, 6.96], [6.114, 11.003, 8.091], [0.536, 12.309, 8.513], [12.985, 7.817, 2.171], [5.841, 7.284, 13.416], [9.979, 0.076, 4.597], [11.878, 12.032, 2.181], [5.935, 13.616, 10.78], [8.071, 10.333, 11.489], [3.428, 7.664, 5.786], [8.827, 2.741, 7.093], [13.379, 13.716, 5.643], [4.215, 10.061, 11.132], [5.965, 10.57, 0.449], [5.745, 4.602, 5.986], [6.796, 4.35, 9.68], [9.905, 6.086, 0.783], [9.436, 4.7, 4.3], [12.912, 10.081, 6.899], [9.636, 9.196, 0.375], [4.05, 0.438, 3.571], [12.065, 3.758, 9.412], [9.955, 2.104, 1.675], [4.141, 2.129, 12.786], [9.093, 8.91, 6.104], [10.123, 6.726, 9.133], [7.23, 7.525, 3.071], [7.663, 3.892, 13.178], [7.525, 0.22, 13.555], [10.361, 12.683, 8.18], [12.935, 4.163, 2.454], [2.883, 5.009, 8.671], [1.014, 10.076, 3.867], [1.089, 8.643, 9.841], [12.17, 3.413, 13.281], [2.409, 3.943, 1.288], [0.922, 2.546, 4.217], [12.158, 2.741, 5.984], [12.256, 6.555, 5.792]]}}, "structure_relaxed_by_dft": {"cubic_cell_side_angstrom": 14.428, "positions_angstrom": {"Ge": [[9.588, 13.396, 2.356], [4.409, 6.279, 7.269], [11.123, 4.012, 0.911], [7.65, 2.282, 9.135], [0.848, 4.991, 7.449], [13.098, 14.244, 10.907], [6.219, 5.236, 14.389], [3.383, 2.551, 4.324], [8.07, 2.076, 0.317], [0.791, 10.129, 7.45], [12.341, 0.924, 4.104], [0.611, 7.758, 3.231], [11.514, 10.623, 8.98], [11.963, 10.068, 0.214], [3.999, 4.306, 13.877], [6.209, 11.513, 10.697], [3.053, 9.972, 2.717], [10.78, 3.841, 11.392], [11.826, 4.5, 4.508], [14.034, 5.324, 9.605], [9.518, 6.73, 3.098]], "Sb": [[3.86, 5.027, 3.361], [5.16, 10.281, 4.348], [6.189, 12.201, 2.451], [11.505, 0.679, 8.862], [1.915, 13.51, 4.137], [11.093, 12.358, 5.665], [8.015, 5.181, 7.398], [3.402, 6.135, 11.964], [2.691, 12.334, 1.559], [13.458, 11.581, 10.732], [1.651, 1.072, 13.207], [2.63, 12.78, 12.897], [3.679, 14.305, 7.404], [13.101, 7.823, 9.704], [0.452, 11.55, 14.365], [14.218, 6.012, 13.803], [9.836, 6.386, 11.745], [9.52, 1.446, 10.894], [0.963, 4.467, 11.723], [4.228, 9.528, 8.847], [6.423, 14.371, 8.458], [11.646, 14.312, 13.239], [8.505, 11.408, 14.172], [6.633, 4.964, 2.567], [0.724, 2.384, 6.718], [5.27, 0.222, 0.298], [2.511, 12.996, 9.865], [2.81, 7.557, 1.613], [9.129, 9.039, 8.732], [1.033, 1.083, 10.414], [1.809, 8.09, 13.418], [3.32, 11.747, 5.984], [0.709, 7.291, 5.972], [12.36, 7.765, 12.482], [11.253, 8.439, 4.341], [13.459, 13.84, 1.039]], "Se": [[11.327, 11.741, 12.703], [5.723, 7.398, 8.904], [6.298, 1.998, 1.899], [8.474, 11.472, 3.437], [3.508, 2.546, 6.758], [6.285, 11.145, 8.333], [0.328, 12.456, 8.468], [12.913, 7.785, 2.203], [6.003, 7.22, 13.288], [9.963, 0.132, 4.637], [11.813, 12.093, 2.143], [5.514, 13.828, 10.845], [8.392, 11.231, 11.521], [3.35, 7.864, 5.869], [8.732, 2.7, 7.036], [13.303, 13.641, 5.661], [4.548, 9.987, 11.416], [6.058, 10.665, 0.335], [5.774, 4.892, 5.941], [6.898, 4.459, 9.7], [9.912, 6.032, 0.752], [9.466, 4.604, 4.263], [12.707, 10.064, 6.945], [9.658, 9.178, 0.323], [4.154, 0.38, 3.679], [12.198, 3.75, 9.468], [10.039, 2.018, 1.616], [4.113, 2.05, 12.839], [9.025, 8.819, 6.241], [10.231, 6.672, 9.153], [7.272, 7.469, 3.031], [7.794, 3.794, 13.164], [7.566, 0.132, 13.486], [10.258, 12.774, 8.239], [12.959, 4.099, 2.431], [2.874, 5.215, 8.71], [0.946, 10.08, 3.901], [1.087, 8.832, 9.654], [12.256, 3.364, 13.305], [2.502, 4.018, 1.287], [0.98, 2.607, 4.137], [12.283, 2.712, 5.984], [12.262, 6.49, 5.802]]}}, "run_times": ["melt and quench on a learned NEP in LAMMPS, and an anneal on PET-MAD-S 1.6, 6 runs (100 atoms): 1,060 to 1,132 s each on 4 vCPUs (AMD EPYC).", "r²SCAN+rVV10 relaxation in VASP, 6 runs (100 atoms): 530 to 1,639 s each on 16 vCPUs (AMD EPYC, Intel Xeon).", "r²SCAN response to a field in VASP, with no result, 3 runs: 85 to 8,235 s each on 16 vCPUs (AMD EPYC).", "r²SCAN+rVV10 elastic constants in VASP, 6 runs (100 atoms): 626 to 1,586 s each on 16 vCPUs (AMD EPYC, Intel Xeon).", "HSE06 levels in VASP, 4 runs (100 atoms): 152 to 446 s each on 16 vCPUs (AMD EPYC, Intel Xeon).", "r²SCAN optical spectrum in VASP, 4 runs (100 atoms): 336 to 973 s each on 16 vCPUs (AMD EPYC, Intel Xeon).", "r²SCAN response to a field in VASP (100 atoms): 1,265 s on 16 vCPUs (Intel Xeon).", "r²SCAN+rVV10 force constants in VASP (100 atoms): 1,353 s on 16 vCPUs (Intel Xeon)."]}